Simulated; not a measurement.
{"formula": "Hf2Co3Ni", "space_group": "R-3m", "property": "magnetic moments under pressure", "method": {"name": "r²SCAN, from cells of slightly less and more volume with the shape and atoms relaxed, at 0 K", "program": "dft", "known_error": "In our tests of r²SCAN on three strongly magnetic metals, the net moment's fall with pressure was within 12% of the measured one in two of them, but three times too small in YFe₂, and in 29 crystals whose d ln m/d ln V was 1 or more, another meta-GGA found no magnetic order in half, and typically differed by a factor of two in the rest."}, "notes": ["The values leave out spin–orbit coupling.", "The remaining notes are on the crystal's structure and ground state.", "r²SCAN puts the magnetic metals Cr, Fe and Co too low in energy beside many of their compounds, so one that has been made can seem unstable, most of all where that element is among its competing phases.", "r²SCAN can give a metal moments that are too large, or that the real one lacks, and can choose the wrong order."], "values": {"log_moment_slope_with_log_volume": 1.7, "hydrostatic_bulk_modulus_GPa": 173}, "structure": {"cell": {"a": 4.797, "c": 12.336}, "sites": [["Hf", "6c", 0, 0, 0.3799], ["Co", "9d", 0.5, 0, 0.5], ["Ni", "3a", 0, 0, 0]], "relaxed_in": "r²SCAN", "starting_structure": "a calculated one from the Alexandria database"}, "ground_state": {"method": "r²SCAN", "program": "dft", "energy_above_hull_meV_per_atom": 39, "magnetic_order": "ferromagnetic"}, "notes_on_the_results": {"notes": ["With 2% less and more volume (steps of 0.02 in ln V), and the shape and atoms relaxed, in the same magnetic order, the pressure changes by +3.62 and −3.31 GPa, which is a bulk modulus of 173 GPa. Each 1% of volume changes a by 0.26% and c by 0.48%.", "The integral of the spin density's size, which is 0.95 μB per atom, changes by −3.47% when squeezed and by +3.32% when stretched, so d ln m/d ln V is 1.70. The net moment changes by −0.070 and +0.063 μB per formula unit."]}, "run_times": {"this_property": ["r²SCAN relaxation in a fixed cell, 5 runs (6 atoms, 11×11×11 k-mesh, spin-polarised): from 16 s (1 step) to 25 s (3 steps) on 16 vCPUs (AMD EPYC), summing to 1.8 min."]}}